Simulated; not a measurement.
{"material": "amorphous SiO₂/largely crystalline HfO₂ with an oxide layer of 75% Ge and 25% Ca", "family": "dipole layers between amorphous silica and largely crystalline hafnia", "design": {"dopant": "Ge", "codopant": "Ca", "share": 25}, "added_cations_1e14_per_cm2": {"Ca": 1.81, "Ge": 5.44}, "method": "Learned potentials made this structure. NEP89 quenched the two films, and PET-MAD relaxed them, and then, with every mass set to 25 u, melted the middle of the stack at 5000 K, held it at 3200 K for 4.5 ps, cooled it to 1400 K in 9 ps and then to 100 K, and relaxed it. r²SCAN at 500 eV (PAW, Γ point, dipole correction) then relaxed it for up to 12 steps, towards 0.12 eV/Å. Atoms tagged 0 stayed where the potentials put them, and those tagged 2 moved as one body. The undoped stacks' and crystalline oxides' values were calculated beforehand in the DFT code, with the same PAW files. A threshold shift is the vacuum step of a blank, which is the same stack with a layer of HfO₂, less this stack's.", "check_against_measurements": "This method missed its check: for six elements, differences between mean shifts were 0.32 V off, where 0.25 was allowed and predicting no change gives 0.44. That supports a large change's direction, and not its size. The other quantities are unchecked. No measured shift was compared for Ca. No measured shift was compared for Ge.", "limits": "There is no silicon channel, gate metal or fixed charge, and the layer was put at the interface by hand. The potentials have no explicit long-range electrostatics. PET-MAD's energies favour large dipoles more than r²SCAN's do, so it probably exaggerates differences between layers. The slab's free faces can set its gap. The melt's height is fixed by an assumed volume for each oxide, which the added thickness mostly repeats.", "note": "This is one small glass. Its step scatters from glass to glass by 0.6 to 1.2 V, depending on the layer, so only the mean of many is a prediction. A state's shares are as the DFT code divides it among the atoms, and another division would give other shares.", "zero_of_the_shifts": "The blank only adds HfO₂ to HfO₂, which should shift nothing, yet its vacuum step lies 0.26 ± 0.05 V from that of the stack with no layer, for an unknown cause. So the zero of these shifts is unsure by about that much, and those from the blank were mostly more negative than the measured ones. This layer's mean shift is negative from the blank and positive from the stack with no layer, so the calculation doesn't show which way it moves a threshold.", "threshold_shift_of_all_cells_V": {"mean": -0.26, "standard_error": 0.087, "cells": 128, "mean_from_the_stack_with_no_layer": 0.005}, "r2SCAN": {"vacuum_step_hafnia_less_silica_eV": -2.476, "slab_gap_eV": 3.046, "highest_filled_state_shares": {"Si": 0.05, "O": 0.95, "Hf": 0.0, "Ge": 0.0, "Ca": 0.0}, "lowest_empty_state_shares": {"Si": 0.0, "O": 0.51, "Hf": 0.34, "Ge": 0.13, "Ca": 0.01}, "threshold_shift_V": 0.86, "largest_force_left_eV_per_angstrom": 0.108, "dopants": {"Ca": {"effective_coordination_number": 5.53, "oxygen_bond_angstrom": 2.309, "share_of_its_oxygens_on_Si": 0.4, "share_of_its_oxygens_on_Hf": 0.5}, "Ge": {"effective_coordination_number": 3.96, "oxygen_bond_angstrom": 1.764, "share_of_its_oxygens_on_Si": 0.15, "share_of_its_oxygens_on_Hf": 0.6}}, "Si_O_Si_bridges": 45, "oxygens_on_one_Si": 7, "O_O_bonds": 0}, "structure_from_the_learned_potentials": {"cell_angstrom": [10.5, 10.5, 29.0], "elements": "Si O Si O O O O O O Si O O O O Si Si O Si O Si O O O O Si O Si Si O O Si O O Si Si Si O O O Si O Si O O O Si Si Si Si O O O O O O O O O O O Si Si O O Si O O Si O O O O Hf O O O O O O O O O O O Hf Hf Hf O Hf O O O O O Hf Hf O O Hf O Hf O O O Hf O O O O Hf Hf O O Hf O O O O Hf Hf O O Hf Hf O O Hf O O Hf O O O Hf Hf O O O Hf O Hf O Hf O O O Ge O O O O O O Ge O O O Ca Ca Ge Ge O Ge Ge O O", "tags": "1110101011001010111000011000011000001001101011011110011011100010000111001111212221121112122211122121222212112221222121112112111221111221122122221111111111111111111111", "positions_angstrom": [[4.94, 9.671, 11.51], [10.092, 1.001, 10.001], [1.129, 8.552, 10.762], [9.895, 1.526, 6.213], [6.184, 2.452, 12.244], [2.95, 8.216, 5.491], [3.594, 9.442, 12.382], [3.954, 6.67, 8.916], [8.712, 1.575, 11.87], [8.686, 10.403, 14.14], [7.539, 0.433, 5.445], [5.524, 9.154, 5.416], [1.408, 7.234, 11.706], [8.316, 4.594, 7.857], [9.305, 0.11, 11.181], [4.426, 3.384, 8.739], [1.767, 8.809, 13.943], [7.252, 4.372, 9.053], [1.688, 2.267, 10.719], [0.412, 2.685, 6.756], [1.203, 8.597, 7.402], [1.874, 0.763, 8.381], [1.94, 2.366, 6.34], [7.46, 5.566, 10.162], [8.311, 5.556, 11.56], [10.326, 4.081, 6.191], [7.068, 9.426, 5.886], [8.041, 10.284, 8.486], [0.317, 2.795, 8.385], [5.062, 8.697, 10.225], [1.978, 2.984, 12.149], [9.375, 7.399, 7.437], [2.1, 6.208, 6.985], [9.219, 7.242, 5.819], [4.06, 9.236, 6.146], [2.875, 1.327, 7.191], [1.743, 4.58, 11.942], [3.12, 4.274, 8.411], [8.546, 5.795, 5.494], [7.683, 2.726, 11.532], [6.134, 9.426, 12.556], [1.636, 7.568, 6.213], [8.025, 10.114, 10.12], [5.764, 4.244, 8.386], [7.503, 3.029, 9.96], [4.732, 2.175, 11.537], [8.265, 1.59, 6.322], [3.91, 8.297, 9.159], [0.996, 5.773, 11.113], [4.528, 3.166, 10.313], [8.759, 9.808, 12.646], [0.289, 7.352, 5.286], [3.415, 0.221, 6.147], [9.892, 5.598, 11.249], [2.506, 8.778, 9.864], [9.588, 9.929, 8.15], [7.764, 6.688, 12.581], [4.809, 0.685, 10.961], [2.793, 7.116, 15.578], [7.849, 1.303, 7.9], [10.303, 8.498, 8.2], [2.657, 5.803, 8.46], [1.468, 5.77, 9.562], [7.112, 9.356, 7.518], [8.732, 4.411, 6.313], [4.313, 8.902, 7.697], [8.168, 8.371, 5.285], [0.888, 1.663, 9.405], [0.357, 9.778, 11.456], [0.004, 8.015, 9.702], [4.19, 2.051, 7.836], [7.878, 3.098, 5.82], [4.726, 6.449, 15.744], [8.19, 3.788, 16.071], [8.91, 9.988, 17.337], [0.8, 8.904, 16.538], [0.76, 4.263, 23.714], [4.414, 5.596, 20.016], [4.261, 4.263, 23.714], [0.761, 9.512, 23.715], [9.513, 1.854, 21.705], [4.314, 9.421, 15.366], [5.247, 1.922, 16.025], [7.761, 9.511, 23.714], [2.506, 5.601, 19.016], [4.236, 3.61, 16.884], [7.572, 8.502, 17.064], [4.262, 9.512, 23.714], [6.146, 9.248, 19.744], [6.012, 9.829, 21.895], [6.01, 1.856, 21.705], [9.512, 9.828, 21.894], [8.518, 6.634, 17.369], [7.62, 0.127, 20.12], [1.848, 1.92, 18.473], [2.511, 8.361, 23.285], [4.258, 7.072, 23.652], [6.036, 9.878, 17.746], [9.512, 3.112, 23.287], [9.386, 1.67, 18.785], [4.262, 5.697, 22.184], [7.764, 4.262, 23.715], [7.764, 7.07, 23.655], [4.263, 1.822, 23.662], [9.654, 6.764, 19.258], [2.511, 4.581, 21.896], [3.987, 5.639, 17.43], [4.741, 7.326, 13.781], [9.512, 4.576, 21.892], [6.012, 3.111, 23.288], [9.512, 8.361, 23.286], [7.664, 5.866, 20.089], [0.762, 7.07, 23.659], [4.263, 0.45, 22.189], [2.506, 7.107, 21.701], [2.754, 7.697, 18.456], [0.762, 1.821, 23.66], [5.9, 7.511, 18.6], [9.67, 3.161, 19.979], [6.813, 7.992, 13.665], [2.513, 1.859, 21.706], [4.269, 9.845, 20.082], [9.428, 10.109, 19.253], [2.512, 3.113, 23.289], [8.192, 8.393, 19.186], [2.906, 3.514, 15.44], [2.305, 9.315, 19.626], [6.013, 4.579, 21.896], [6.012, 7.105, 21.703], [4.428, 0.326, 16.823], [0.829, 6.251, 17.676], [0.283, 8.467, 19.394], [3.869, 1.923, 18.089], [7.763, 0.447, 22.187], [0.761, 5.698, 22.185], [2.57, 10.404, 17.997], [0.736, 5.751, 20.118], [7.762, 1.82, 23.657], [0.763, 0.449, 22.188], [2.497, 3.862, 18.147], [7.764, 5.696, 22.185], [9.515, 7.104, 21.703], [6.012, 8.362, 23.285], [2.513, 9.833, 21.897], [3.522, 2.549, 12.554], [0.91, 0.349, 19.963], [1.729, 2.323, 15.134], [1.113, 2.525, 13.494], [1.009, 3.028, 19.934], [7.888, 1.186, 14.628], [9.283, 4.573, 18.603], [6.497, 7.361, 15.708], [8.048, 9.074, 14.954], [6.034, 5.923, 19.334], [6.403, 4.693, 18.063], [0.812, 2.179, 16.679], [2.405, 0.67, 15.289], [9.074, 1.687, 16.508], [6.643, 3.029, 14.516], [8.064, 4.888, 17.35], [1.159, 9.881, 15.128], [10.198, 0.238, 14.775], [3.533, 8.671, 13.95], [1.766, 7.503, 16.918], [5.293, 4.659, 15.362], [8.048, 4.114, 12.327]]}, "structure_after_r2SCAN": {"cell_angstrom": [10.5, 10.5, 29.0], "elements": "Si O Si O O O O O O Si O O O O Si Si O Si O Si O O O O Si O Si Si O O Si O O Si Si Si O O O Si O Si O O O Si Si Si Si O O O O O O O O O O O Si Si O O Si O O Si O O O O Hf O O O O O O O O O O O Hf Hf Hf O Hf O O O O O Hf Hf O O Hf O Hf O O O Hf O O O O Hf Hf O O Hf O O O O Hf Hf O O Hf Hf O O Hf O O Hf O O O Hf Hf O O O Hf O Hf O Hf O O O Ge O O O O O O Ge O O O Ca Ca Ge Ge O Ge Ge O O", "tags": "1110101011001010111000011000011000001001101011011110011011100010000111001111212221121112122211122121222212112221222121112112111221111221122122221111111111111111111111", "positions_angstrom": [[4.968, 9.635, 11.471], [10.111, 0.992, 9.99], [1.154, 8.535, 10.745], [9.895, 1.526, 6.213], [6.211, 2.367, 12.183], [2.95, 8.216, 5.491], [3.637, 9.374, 12.35], [3.954, 6.67, 8.916], [8.733, 1.517, 11.865], [8.761, 10.315, 14.07], [7.539, 0.433, 5.445], [5.524, 9.154, 5.416], [1.43, 7.214, 11.691], [8.316, 4.594, 7.857], [9.335, 0.07, 11.147], [4.426, 3.384, 8.739], [1.8, 8.703, 13.841], [7.257, 4.345, 9.038], [1.706, 2.268, 10.692], [0.412, 2.685, 6.756], [1.203, 8.597, 7.402], [1.874, 0.763, 8.381], [1.94, 2.366, 6.34], [7.49, 5.516, 10.162], [8.362, 5.475, 11.538], [10.326, 4.081, 6.191], [7.068, 9.426, 5.886], [8.041, 10.284, 8.486], [0.317, 2.795, 8.385], [5.098, 8.667, 10.192], [2.019, 2.97, 12.111], [9.375, 7.399, 7.437], [2.1, 6.208, 6.985], [9.219, 7.242, 5.819], [4.06, 9.236, 6.146], [2.875, 1.327, 7.191], [1.824, 4.573, 11.93], [3.12, 4.274, 8.411], [8.546, 5.795, 5.494], [7.707, 2.655, 11.478], [6.172, 9.407, 12.51], [1.636, 7.568, 6.213], [8.03, 10.1, 10.115], [5.764, 4.244, 8.386], [7.517, 2.984, 9.92], [4.744, 2.125, 11.501], [8.265, 1.59, 6.322], [3.924, 8.287, 9.144], [1.038, 5.748, 11.106], [4.537, 3.151, 10.31], [8.788, 9.719, 12.585], [0.289, 7.352, 5.286], [3.415, 0.221, 6.147], [9.944, 5.516, 11.264], [2.528, 8.771, 9.857], [9.588, 9.929, 8.15], [7.831, 6.608, 12.56], [4.793, 0.641, 10.917], [2.882, 6.996, 15.38], [7.849, 1.303, 7.9], [10.303, 8.498, 8.2], [2.657, 5.803, 8.46], [1.467, 5.762, 9.552], [7.112, 9.356, 7.518], [8.732, 4.411, 6.313], [4.313, 8.902, 7.697], [8.168, 8.371, 5.285], [0.896, 1.661, 9.389], [0.397, 9.773, 11.438], [0.012, 8.008, 9.7], [4.19, 2.051, 7.836], [7.878, 3.098, 5.82], [4.824, 6.319, 15.571], [8.314, 3.714, 15.893], [9.006, 9.928, 17.198], [0.912, 8.828, 16.415], [0.866, 4.202, 23.536], [4.532, 5.528, 19.847], [4.368, 4.202, 23.536], [0.868, 9.451, 23.537], [9.62, 1.793, 21.527], [4.365, 9.288, 15.273], [5.333, 1.824, 15.882], [7.868, 9.45, 23.536], [2.609, 5.525, 18.85], [4.366, 3.506, 16.769], [7.66, 8.421, 16.906], [4.369, 9.451, 23.537], [6.251, 9.172, 19.574], [6.119, 9.768, 21.717], [6.116, 1.795, 21.527], [9.619, 9.768, 21.716], [8.633, 6.568, 17.18], [7.723, 0.055, 19.948], [1.967, 1.837, 18.369], [2.617, 8.3, 23.108], [4.365, 7.01, 23.474], [6.139, 9.802, 17.595], [9.619, 3.051, 23.109], [9.496, 1.603, 18.648], [4.368, 5.636, 22.006], [7.87, 4.201, 23.537], [7.87, 7.009, 23.477], [4.37, 1.761, 23.484], [9.778, 6.696, 19.058], [2.618, 4.52, 21.718], [4.067, 5.56, 17.268], [4.827, 7.225, 13.634], [9.619, 4.515, 21.714], [6.118, 3.05, 23.11], [9.619, 8.3, 23.108], [7.763, 5.752, 19.918], [0.868, 7.009, 23.481], [4.37, 0.389, 22.011], [2.612, 7.046, 21.523], [2.862, 7.635, 18.264], [0.869, 1.76, 23.483], [6.024, 7.436, 18.437], [9.757, 3.116, 19.807], [6.879, 7.95, 13.561], [2.62, 1.798, 21.529], [4.373, 9.775, 19.925], [9.534, 10.037, 19.087], [2.618, 3.052, 23.112], [8.312, 8.311, 19.031], [3.007, 3.445, 15.359], [2.413, 9.232, 19.448], [6.12, 4.518, 21.719], [6.119, 7.044, 21.525], [4.523, 0.234, 16.682], [0.952, 6.153, 17.497], [0.401, 8.389, 19.228], [3.998, 1.823, 17.97], [7.87, 0.386, 22.01], [0.868, 5.638, 22.007], [2.669, 10.336, 17.852], [0.832, 5.675, 19.946], [7.868, 1.759, 23.479], [0.87, 0.388, 22.01], [2.658, 3.756, 18.074], [7.87, 5.635, 22.008], [9.622, 7.043, 21.525], [6.118, 8.301, 23.107], [2.619, 9.772, 21.72], [3.547, 2.498, 12.534], [1.026, 0.276, 19.809], [1.83, 2.259, 15.04], [1.14, 2.513, 13.448], [1.084, 2.966, 19.803], [7.946, 1.07, 14.589], [9.403, 4.506, 18.404], [6.571, 7.272, 15.58], [8.141, 8.978, 14.874], [6.146, 5.839, 19.141], [6.514, 4.629, 17.858], [0.938, 2.093, 16.594], [2.5, 0.601, 15.15], [9.192, 1.632, 16.382], [6.739, 2.926, 14.395], [8.186, 4.826, 17.152], [1.247, 9.822, 15.004], [10.28, 0.174, 14.664], [3.57, 8.52, 13.87], [1.876, 7.413, 16.729], [5.407, 4.54, 15.221], [8.076, 4.032, 12.292]]}, "run_times": ["melt and quench of 2 cells with the learned potential PET-MAD, 64 runs (166 atoms): 2,285 to 4,811 s each on 4 vCPUs (AMD EPYC, Intel Xeon).", "r²SCAN relaxation, 128 runs (166 atoms): 95 to 694 s each on 16 vCPUs (AMD EPYC, Intel Xeon).", "HSE06 single point, 4 runs (166 atoms): 393 to 558 s each on 16 vCPUs (AMD EPYC)."]}